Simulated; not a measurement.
{"formula": "Ba6SbP3", "space_group": "P2_1/m", "property": "spin–orbit splittings at the band edges", "method": {"name": "r²SCAN with spin–orbit coupling", "program": "dft", "known_error": "In our tests on 11 semiconductors with no atom heavier than tellurium, r²SCAN's split-off energies were typically 5% under the measured ones (in Carrier and Wei, arXiv:cond-mat/0403409), while its gaps are usually too narrow, and its spin splittings have had only one test against measurement (Sakano et al., arXiv:1205.3005)."}, "notes": ["The bands, and so the gap, were made self-consistent with spin–orbit coupling, with no atom moved.", "The crystal has an inversion, which with time reversal keeps every level twofold, so no band's spins are split.", "The remaining notes are on the crystal's structure and ground state.", "Without spin–orbit coupling, a narrow gap in r²SCAN+rVV10 of a compound of Sb, Te, Hg or Tl can be too wide as well as too narrow."], "values": {"r²SCAN_gap_without_the_coupling_eV": 0.82, "r²SCAN_gap_with_the_coupling_eV": 0.79, "valence_top_at": "Γ", "conduction_bottom_at": "Γ", "valence_spin_splitting_meV": 0, "valence_spin_splitting_coefficient_α_eV_Å": 0, "conduction_spin_splitting_meV": 0, "conduction_spin_splitting_coefficient_α_eV_Å": 0}, "structure": {"cell": {"a": 12.9, "b": 4.836, "c": 13.345, "beta": 107.23}, "sites": [["Ba", "2e", 0.0307, 0.25, 0.398], ["Ba", "2e", 0.103, 0.25, 0.9432], ["Ba", "2e", 0.3789, 0.25, 0.5447], ["Ba", "2e", 0.58, 0.25, 0.9104], ["Ba", "2e", 0.6998, 0.25, 0.242], ["Ba", "2e", 0.7778, 0.25, 0.7271], ["Sb", "2e", 0.4408, 0.25, 0.3008], ["P", "2e", 0.0466, 0.25, 0.1693], ["P", "2e", 0.3376, 0.25, 0.912], ["P", "2e", 0.816, 0.25, 0.4945]], "relaxed_in": "r²SCAN+rVV10", "starting_structure": "a calculated one from the Alexandria database"}, "ground_state": {"method": "r²SCAN+rVV10", "program": "dft", "energy_above_hull_meV_per_atom": 17, "magnetic_order": "none"}, "notes_on_the_results": {"notes": ["Without the coupling, neither edge is a threefold level that lies clear of the other bands, so no split-off energy is given."]}, "run_times": {"this_property": ["r²SCAN single point (20 atoms, 16 k-points): 20 s on 4 vCPUs (AMD EPYC).", "r²SCAN single point (20 atoms, 48 k-points): 13 s on 16 vCPUs (AMD EPYC).", "r²SCAN single point with band energies, 2 runs (20 atoms, 36 k-points): 12 s (bands at 5 k-points) and 30 s (bands at 71 k-points) on 16 vCPUs (AMD EPYC).", "r²SCAN+SOC single point with band energies (20 atoms, 30 k-points, with a search for the band edges over many further k-points): 60 s on 16 vCPUs (AMD EPYC).", "Together these used 32 vCPU-minutes."]}}